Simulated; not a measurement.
{"film": "amorphous InGaZnO₄ of low density (5.24 g/cm³)", "defect": "an oxygen vacancy", "method": "Plane-wave PAW DFT in VASP 6.6.1, with the potentials In_d, Ga_d_GW, Zn, O and H, at 450 eV, in a periodic amorphous cell of about 72 metal atoms, made self-consistent at the one k-point (¼, ¼, ¼). Each run begins with a rough one in PBEsol, which in a charged cell gives a BRMIX warning, as it starts from neutral atoms. Every run is a single point at a structure that r²SCAN relaxed in our DFT code, in a cell that a learned potential had quenched. A defect's structure is a minimum from a search about one site. It needn't be the lowest there, nor its charge the stable one. The cell has one defect for about 100 O, and a uniform background cancels any charge. Its O are matched to the perfect film's by the least movement, which also names any vacant site, and a distance from the defect is from the nearest of that site and its H. r²SCAN and LAK are meta-GGAs, and HSE06 is a screened hybrid. A quadrupole coupling, as NMR sees it, is C_Q = eQV_zz/h, where V_zz is the largest principal value in size of the electric field gradient at the nucleus, with the atoms at rest and no spin. η is that tensor's asymmetry, from 0 to 1, and near 1 the sign of C_Q means little. Q is 2.85783 for ²H, −25.58 for ¹⁷O, 772 for ¹¹⁵In, 107 for ⁷¹Ga and 122 for ⁶⁷Zn, in mb (Pyykkö, Mol. Phys. 116, 1328, 2018), the last good to 8%. The cores are frozen, so their polarisation is left out. The atoms described are any H, any hydroxyl's O, the nearest metal to any H on metal and, where electrons are trapped, the nearby metal or pair of metals whose spheres gain most s electrons in r²SCAN. Beside an H, those must also match the metals that hold the electrons in our DFT code. If that leaves no O or no metal, the most changed one is added, which is that within 4 Å whose 1s level the defect moves most, up or down. In, Ga and Zn count as bonded to O within 2.65, 2.35 and 2.5 Å, and to H within 2.45, 2.2 and 2.25, and H to O within 1.3.", "film's_making": "The film is modelled by 8 cubic, periodic and stoichiometric cells of 168 atoms, with no surface and no hydrogen of their own. A learned potential cooled each from a melt, at 10 K/ps from 1,900 to 700 K, in a swollen box that it then released, which left it less dense, with wider voids. r²SCAN relaxed the cells to zero pressure, though a cube keeps a shear stress of about 1 GPa, and aged them: it put a vacancy (neutral, and +2) or a proton at each O, or a hydride beside each metal atom, relaxed, undid that and relaxed again, and kept any form that was over 0.04 eV lower with no O–O or metal–metal bond. A wider search can still find lower ones. A sputtered or ALD film isn't made so, and its structure may differ.", "known_errors": "Against PySCF's r²SCAN with all electrons in 11 small molecules, the gradients at In, Ga and Zn were on average 10 to 12% too small with the usual potentials, and 2 to 4% with semicore ones, which free the next s and p shells. With either they were about 4% too small at O, and 3% too large at H. In four cells of amorphous InGaZnO₄, semicore potentials raised In's by 10%, Ga's by 9% and Zn's by 4%. No value here is corrected for that. In five defects' cells with the usual potentials, a cutoff of 600 eV or four k-points moved an element's in r²SCAN by under 1% on average. No larger cell was tried, and no second code has repeated a film.", "lab_check": "Against seven measured couplings of Zn, Ga and O in crystalline oxides and hydroxides, r²SCAN's median miss was 20%, which misses our bar of 15%, LAK's 20% and HSE06's 18%. r²SCAN's were 20 to 26% too small at three Ga, 43% at the one Zn, and up to 17% too large at three O. With semicore potentials, which we tried afterwards, its median miss was 18%. We found none at In or H, or in a film.", "series": "Quadrupole couplings: oxygen vacancies in amorphous InGaZnO₄ of low density (5.24 g/cm³)", "cell": {"name": "cell 6, site 94", "atoms_with_no_defect": "In24 Ga24 Zn24 O96", "side_Å": 13.49, "film's_density_g/cm³": 5.24}, "charge": "+2", "metals_about_the_vacant_site_in_the_perfect_film": "In2Zn2", "atoms_within_4_Å_of_the_defect_or_described_below,_by_their_numbers_in_this_cell,_xyz_in_Å": "the vacant site: 0.00 0.00 0.00; O 121: 1.20 -1.49 -1.30; O 163: -1.67 0.74 -1.44; In 14: -0.52 -0.76 -2.21; Zn 68: 1.53 -1.84 0.45; O 118: -1.65 -1.27 1.45; Zn 71: 1.79 1.44 1.08; O 160: 0.07 1.48 2.14; In 7: -1.96 0.80 1.62; O 115: 2.43 -0.40 1.46; O 87: 2.69 1.54 -0.71; O 88: -1.74 2.73 0.64; Ga 35: -1.70 2.67 -1.25; O 102: 0.01 2.81 -2.26; Ga 26: -0.29 3.33 1.63; O 103: 1.42 -2.81 2.02; In 9: -0.60 -2.52 2.78; O 131: -3.73 0.29 0.67; O 101: 0.44 0.22 -3.84; Ga 34: -3.41 -1.77 0.68; O 150: 1.36 3.60 0.82", "nuclei": [{"nucleus": "¹⁷O of atom 121", "is": "the most changed O within 4 Å", "neighbours_(and_how_many_O_each_metal_has)": "Zn at 1.81 Å (3 O), Ga at 1.84 Å (4 O), In at 2.07 Å (4 O)", "from_the_defect_Å": 2.31, "in_the_perfect_film": "Ga at 1.79 Å (4 O), Zn at 1.87 Å (4 O), In at 2.15 Å (5 O)", "moved_from_there_Å": 0.46, "in_the_perfect_film_in_r²SCAN": {"C_Q_MHz": 3.96, "η": 0.57}, "C_Q_MHz": {"r²SCAN": 6.19, "LAK": 5.73, "HSE06": 6.39}, "η": {"r²SCAN": 0.13, "LAK": 0.14, "HSE06": 0.14}}, {"nucleus": "⁶⁷Zn of atom 68", "is": "the most changed metal within 4 Å", "neighbours": "O at 1.81, 1.85 and 1.97 Å; nearest metal Ga at 2.89 Å", "from_the_defect_Å": 2.44, "in_the_perfect_film": "O at 1.87, 1.91, 2.02 and 2.10 Å; nearest metal Zn at 2.81 Å", "moved_from_there_Å": 0.32, "in_the_perfect_film_in_r²SCAN": {"C_Q_MHz": 29.9, "η": 0.99}, "C_Q_MHz": {"r²SCAN": 55.1, "LAK": 55.4, "HSE06": 55.9}, "η": {"r²SCAN": 0.69, "LAK": 0.67, "HSE06": 0.77}}], "other_atoms_within_4_Å": {"columns": "the atom (and its neighbours), its distance from the defect in Å, C_Q in MHz in the perfect film in r²SCAN, the same here in r²SCAN, LAK and HSE06, and η here in r²SCAN", "rows": ["O 163 (In2Ga) 2.33 4.22 -4.69 -4.39 -4.88 0.82", "In 14 (4 O, was 5 O) 2.39 269 -253 -250 -269 0.63", "O 118 (In2Ga) 2.53 5.43 4.33 3.85 4.64 0.51", "Zn 71 (5 O) 2.54 -10.6 20.4 21.0 20.5 0.22", "O 160 (In2GaZn) 2.60 -2.09 -1.93 -1.78 -2.02 0.07", "In 7 (5 O, was 6 O) 2.66 297 289 285 305 0.48", "O 115 (InGaZn2) 2.87 3.24 3.00 2.84 3.10 0.08", "O 87 (GaZn2, was InGaZn2) 3.18 3.57 4.64 4.22 4.83 0.82", "O 88 (InGa2Zn) 3.30 2.71 3.00 2.79 3.10 0.28", "Ga 35 (5 O) 3.40 -21.2 12.3 12.2 12.8 0.41", "O 102 (Ga3, was Ga3Zn) 3.61 -2.51 -3.56 -3.42 -3.65 0.69", "Ga 26 (4 O) 3.72 -19.2 22.5 22.6 23.7 0.59", "O 103 (InGaZn2) 3.74 2.82 3.22 3.02 3.27 0.40", "In 9 (5 O) 3.80 93 114 112 118 0.75", "O 131 (In2GaZn) 3.81 -1.97 -2.39 -2.37 -2.52 0.67", "O 101 (In2Ga) 3.87 3.31 3.00 2.79 3.10 0.36", "Ga 34 (5 O) 3.90 -8.1 -9.2 -9.4 -9.7 0.72", "O 150 (Ga2Zn2) 3.93 4.58 -4.61 -4.39 -4.75 0.84"]}, "run_times": ["r²SCAN ground state, with core levels and field gradients, in VASP, 2 runs (167 to 168 atoms): 827 to 902 s each on 16 vCPUs (AMD EPYC).", "LAK ground state, with core levels and field gradients, in VASP (167 atoms): 821 s on 16 vCPUs (Intel Xeon).", "HSE06 ground state, with core levels and field gradients, in VASP (167 atoms): 3,677 s on 16 vCPUs (AMD EPYC)."]}